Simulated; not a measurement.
{"formula": "SrAg6P2", "space_group": "P4/mmm", "property": "orbital make-up of the electronic states", "method": {"name": "r²SCAN, with Löwdin's projections of the states", "program": "our DFT code", "known_error": "In our tests on 61 crystals, our DFT code and VASP agreed within 0.05 eV on a centre and 1 point on a share nine times in ten, but another choice of orbitals often changes a share by 10 to 60% of itself, and typically moves a centre by 0.1 eV, or by 0.3 for an early metal's d and 0.7 for a metal's p."}, "notes": ["Our DFT code projects the states on free atoms' orbitals, made orthogonal by Löwdin's method, and our own script averages over energy, so counts and shares are approximate.", "A shell's centre is the mean energy of the middle 80% of its filled states, over all its element's atoms, and its marks are the means around their 10% and 90% points. Its count includes its share of the bonds, so a formally empty shell has one too.", "Energies are from the Fermi level, and states are counted down to −12 eV, or −17 for P 3p. A shell may have gaps between its marks, so its centre is a mean and needn't be a level. Weight in a distant band can pull a mark far out, and the centre too.", "Densities of states are of both spins, and are converged to about 5%, except beside narrow peaks and in dips. Those at the Fermi level are averaged over about 0.1 eV, so beside a steep edge they take in its tail.", "The empty d shell of Sr is projected on for the shares, and not for the counts.", "The d shell of Sr is wide enough to take in part of the neighbours' states, so its weight at the Fermi level can be too high."], "caution": "Some of these results are doubtful; see the notes after them.", "values": {"filled_shells": {"Ag 4d": {"electrons_per_atom": 9.9, "centre_eV": -4.75, "lower_mark_eV": -6.0, "upper_mark_eV": -3.4}, "P 3p": {"electrons_per_atom": 4.1, "centre_eV": -3.61, "lower_mark_eV": -7.0, "upper_mark_eV": -0.8}}, "states_at_the_fermi_level_per_eV_per_atom": 0.32, "mean_states_per_eV_per_atom_in_ranges_from_the_fermi_level": {"−1.5 to 0 eV": 0.29, "−0.3 to 0 eV": 0.36, "0 to 0.3 eV": 0.26, "0 to 1.5 eV": 0.21}, "shares_at_the_fermi_level_percent": {"P 3p": 31, "Ag 4d": 13, "Sr 4d": 12, "the rest": 45}, "states_at_the_fermi_level_per_eV_per_atom_of_its_element": {"Sr 4d": 0.35, "Ag 4d": 0.059, "P 3p": 0.44}}, "structure": {"cell": {"a": 4.199, "c": 9.575}, "sites": [["Sr", "1a", 0, 0, 0], ["Ag", "1b", 0, 0, 0.5], ["Ag", "1d", 0.5, 0.5, 0.5], ["Ag", "4i", 0, 0.5, 0.289], ["P", "2h", 0.5, 0.5, 0.1182]], "relaxed_in": "r²SCAN", "starting_structure": "a calculated one from the Alexandria database"}, "ground_state": {"method": "r²SCAN", "program": "our DFT code", "energy_above_hull_meV_per_atom": 49, "magnetic_order": "none"}, "notes_on_the_results": {"notes": ["Within 1.5 eV of the Fermi level the density of states, per eV and atom and averaged over about 0.1 eV, is highest (0.39) at −0.25 eV. It stays above half of that from −1.33 to +0.62 eV. Within 1.5 eV of the Fermi level it is lowest (0.13) at +0.80 eV.", "The rest of the states lies in shells that aren't named, such as most elements' outer s, or in no orbital, as between the atoms. At the Fermi level it is so large that the named shells are a poor description. Most metals' empty p shells aren't projected on, so their neighbours' counts and shares take in part of that weight."]}, "run_times": {"this_property": ["Our DFT code, r²SCAN single point with density of states, 2 runs (9 atoms, 324 k-points, 1,792-point k-mesh for the density of states): 15 s each on 16 vCPUs (AMD EPYC).", "Of these, the runs added for the analysis of the shells (methods run: r²SCAN) used 4.0 vCPU-minutes.", "Of these, the runs added for the analysis of the Fermi level (methods run: r²SCAN) used 4.0 vCPU-minutes.", "A calculation may also rest on runs that weren't added for it."]}}